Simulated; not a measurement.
{"property": "hyperfine couplings of a paramagnetic defect, as ESR and ENDOR would see them", "host": "rutile SnO₂", "formula": "SnO2", "defect": "Nb on a site of Sn next to Zn on a site of Sn", "symbol": "Nb_Sn–Zn_Sn", "charge": 1, "spin_S": "1", "method": "Every coupling is calculated by DFT, and not measured, in the plane-wave PAW program VASP 6.6.1 (a patched build), with the tensors as in Szász, Hornos, Marsman and Gali (Phys. Rev. B 88, 075202). Each is under its method's name: the screened hybrid HSE06; DD-PBE0, an unscreened hybrid with a share of 1/ε∞ = 0.243 of exact exchange (with ε∞ from r²SCAN in our DFT code); the meta-GGA r²SCAN; or the GGA PBEsol. With less exact exchange a trapped carrier tends to spread further. The cell has 120 sites, on r²SCAN's lattice from our DFT code, with the Γ point alone, a cutoff of 400 eV and the PAW files Nb_sv, O, Sn_d_GW and Zn_GW. The starting structure and the spin came from an earlier search over sites, shapes and spins, in r²SCAN and HSE06 in our DFT code. HSE06 relaxed it at that spin, aiming at forces under 0.05 eV/Å. Each method was then made self-consistent at that one structure and spin, from HSE06's orbitals. The contact term includes VASP's perturbative term for the core's polarisation at Nb and O, which VASP finds with a GGA's potential in every method. It leaves out the frozen core's polarisation at Sn and Zn. No zero-field splitting is given, since this method can't give one for spins on heavier atoms or on separate anions. The calculation is scalar-relativistic, with no spin–orbit coupling, and so has no g shift and no orbital term. It has no vibrations either. Nuclear spins, moments and abundances are from EasySpin's table, after Stone (IAEA INDC(NDS)-0658 and 0650). For Zn the quadrupole moment is from Stone's later table (INDC(NDS)-0833).", "lab_check": "For nuclei other than transition-metal guests' own, the method passed its check against 73 measured couplings of 45 centres: HSE06's median error in a coupling's size was 7%, with 65 within 30%. DD-PBE0's was 7%, r²SCAN's 10% and PBEsol's 19%. HSE06's median error in 16 measured quadrupole couplings' sizes was 8%, and 58 of 71 centres had the point group of their source's model. Signs weren't checked, and many of the measured values were read from abstracts or from others' tables. Another 8 measured centres have no finished calculation.", "known_error": "In tests in HSE06 on a few centres, the largest coupling of the atom with the most spin changed by up to 7% in a cell twice as large (5 centres, in SiC, AlN, Si₃N₄ and HfO₂), by up to 3% with a higher cutoff and finer grids (9 centres), and by under 1% when relaxed further (10). In the first two of those tests, weaker couplings changed by up to 11% and 6%. All of those were at the Γ point. For five more centres in smaller cells of InGaZnO₄, In₂O₃ and ZnO, three of them at a mean-value point, the higher cutoff and finer grids changed none by over 4%. In narrower gaps the spin reaches further, and the errors are larger: for Se⁺ in Si, in PBEsol, 512 sites on a mesh changed the nearest Si's coupling by about 20%, and a weaker one by over a factor of two. Each PAW file was tested on a few small radicals or free ions, against all-electron X2C in PySCF in the same functional, with the coupling's operator by our own code. Each isotope below has VASP's error in a for the worst test with s-like spin, and for the worst with pure p or d spin, whose a comes from polarisation alone, where there was such a test. Those errors are percentages of the all-electron HSE06 value, and a positive one lies on the side away from zero. With p or d spin, much of r²SCAN's and PBEsol's difference from HSE06 in a is this error in the core's treatment, so b and the atoms' spins compare the functionals more fairly. The field gradients weren't tested in that way. Quadrupole couplings of B, Zn, Ga, Ge and In may be somewhat off. Searching 61 defects again, with three times the random moves, found a lower state at 7 of their 183 stable charges (4%).", "definitions": "Couplings are for H = S·A·I, with the state's whole spin S, and include the sign of the isotope's magnetic moment. The isotropic part a is the contact term. The axial part b is half of the dipolar principal value of largest size, so an axial tensor has a + 2b along its axis and a − b across it. At g = 2, 28.0 MHz splits a line by 1 mT. Vzz is the electric field gradient's principal value of largest size, and η is |Vxx − Vyy|/|Vzz|. In the methods other than HSE06, b and Vzz are from the principal values whose axes lie nearest to HSE06's. An atom's spin is the net spin, in electrons, of all the space that is nearer to it than to any other atom, so a vacancy's is shared among its neighbours. The parts by angular momentum are those within its PAW sphere, which misses much of a diffuse orbital and can take in some of a neighbour's. Places are in Å from the defect's middle. They and the axes are in the Cartesian frame of the primitive cell below. A small v is a vacancy.", "notes": ["In PBEsol a level is partly filled, or a filled one lies above an empty one, so there the state isn't a gapped ground state at this spin."], "structure_in_HSE06": {"in_words": "One Nb lies on a 6-fold site of Sn, with 6 O at 1.83 to 2.10 Å. One Zn lies 0.39 Å from a 6-fold site of Sn, with 6 O at 1.93 to 2.50 Å. Those two atoms are 3.12 Å apart.", "atoms_as_element_x_y_z_spin": ["Nb -0.05 0.20 -1.55 0.00", "Zn 0.05 -0.20 1.55 0.00", "O -0.99 1.15 -0.29 0.00", "O 0.92 -0.75 -0.21 0.01", "O -1.55 -1.28 1.53 0.01", "O 0.94 -0.74 3.20 0.01", "O -1.46 -1.26 -1.66 0.00", "O 1.42 1.63 -1.66 0.00", "O -0.94 1.09 -3.20 0.00", "O 0.88 -0.71 -3.21 0.00", "O 1.35 1.60 1.52 0.93", "O -0.97 1.12 3.16 0.93"]}, "spin_on_all_atoms_by_element": {"HSE06": {"Nb": 0.0, "O": 2.04, "Sn": -0.03, "Zn": 0.0}, "DD-PBE0": {"Nb": 0.0, "O": 2.04, "Sn": -0.03, "Zn": 0.0}, "r²SCAN": {"Nb": 0.0, "O": 2.04, "Sn": -0.04, "Zn": 0.01}, "PBEsol": {"Nb": 0.0, "O": 2.04, "Sn": -0.05, "Zn": 0.01}}, "isotopes": {"⁶⁷Zn": {"I": "5/2", "γ/2π_MHz/T": 2.669, "Q_barn": 0.122, "natural_abundance_percent": 4.1, "tests_on_radicals": {"with s-like spin": {"all_electron_a_in_HSE06_MHz": 577, "VASP's_error_percent": {"HSE06": -2, "r²SCAN": -1, "PBEsol": 0}}, "VASP's_error_in_b_in_HSE06_percent": 3}}, "⁹³Nb": {"I": "9/2", "γ/2π_MHz/T": 10.452, "Q_barn": -0.32, "natural_abundance_percent": 100.0, "tests_on_radicals": {"with pure d spin": {"all_electron_a_in_HSE06_MHz": -672, "VASP's_error_percent": {"HSE06": -18, "r²SCAN": -32, "PBEsol": -20}}}}, "¹⁷O": {"I": "5/2", "γ/2π_MHz/T": -5.774, "Q_barn": -0.0256, "natural_abundance_percent": 0.038, "tests_on_radicals": {"with s-like spin": {"all_electron_a_in_HSE06_MHz": -275, "VASP's_error_percent": {"HSE06": 3, "r²SCAN": 15, "PBEsol": 6}}, "with pure p spin": {"all_electron_a_in_HSE06_MHz": -58.8, "VASP's_error_percent": {"HSE06": 5, "r²SCAN": 69, "PBEsol": 19}}, "VASP's_error_in_b_in_HSE06_percent": 2}}, "¹¹⁹Sn": {"I": "1/2", "γ/2π_MHz/T": -15.966, "natural_abundance_percent": 8.59, "tests_on_radicals": {"with s-like spin": {"all_electron_a_in_HSE06_MHz": -4108, "VASP's_error_percent": {"HSE06": -2, "r²SCAN": -3, "PBEsol": 4}}, "with pure p spin": {"all_electron_a_in_HSE06_MHz": -1134, "VASP's_error_percent": {"HSE06": -9, "r²SCAN": -22, "PBEsol": 8}}, "VASP's_error_in_b_in_HSE06_percent": 0}}}, "about_the_shells": "No symmetry was imposed on the runs. The approximate point group has those of the crystal's operations that keep the nearby atoms within 0.07 Å (0.2 Å in a flexible network, if its bonds match), and the main spins and their couplings within 15%, in HSE06 or on a mesh if one was run. Spins and tensors are averaged over it, since the supercell and its k-point often have less symmetry than the defect. Where they split like nuclei by more than that, the group found is too low. A shell is the nuclei of one element that lie about as far from the defect's middle and whose principal values match within about 5% of the largest, by symmetry or by chance. Its values are their mean, and its place, neighbours and axis are those of one of them. Only the defect's own atoms, those with the most spin and the most strongly coupled are given, and none that lies nearly as close to the defect's image in the next cell. The values are for one frozen structure, whose spin can be gathered on fewer atoms than ESR finds. A real centre that hops or tunnels between like distortions shows their average, and one on another of the host's sites may differ.", "approximate_point_group": "C1", "shells": [{"nucleus": "⁶⁷Zn", "count": 1, "role": "the defect's own", "place_Å": "0.05 -0.20 1.55", "from_the_nearest_atom_with_the_most_spin_Å": 2.32, "neighbours": "4 O at 1.93 to 2.22 Å", "spin_on_each_atom": {"HSE06": -0.004, "DD-PBE0": -0.003, "r²SCAN": 0.006, "PBEsol": 0.014}, "spin_in_its_sphere_in_HSE06": {"s": -0.003, "p": -0.005, "d": 0.006}, "isotropic_a_MHz": {"HSE06": -6.88, "DD-PBE0": -6.86, "r²SCAN": -8.82, "PBEsol": -8.16}, "axial_b_MHz": {"HSE06": 0.36, "DD-PBE0": 0.36, "r²SCAN": 0.78, "PBEsol": 0.87}, "principal_values_in_HSE06_MHz": [-7.42, -7.05, -6.16], "axis_of_b_in_HSE06": "0.89 0.42 -0.17", "quadrupole_coupling_eQVzz/h_MHz": {"HSE06": 19.7, "DD-PBE0": 19.8, "r²SCAN": 17.4, "PBEsol": 15.3}, "η_in_HSE06": 0.41}, {"nucleus": "⁹³Nb", "count": 1, "role": "the defect's own", "place_Å": "-0.05 0.20 -1.55", "from_the_nearest_atom_with_the_most_spin_Å": 4.89, "neighbours": "6 O at 1.83 to 2.10 Å", "spin_on_each_atom": {"HSE06": -0.002, "DD-PBE0": -0.002, "r²SCAN": -0.003, "PBEsol": -0.003}, "spin_in_its_sphere_in_HSE06": {"d": -0.002}, "isotropic_a_MHz": {"HSE06": -0.05, "DD-PBE0": -0.27, "r²SCAN": -0.43, "PBEsol": -1.3}, "core's_part_of_a_in_HSE06_MHz": 0.05, "axial_b_MHz": {"HSE06": 0.12, "DD-PBE0": 0.12, "r²SCAN": 0.1, "PBEsol": 0.13}, "principal_values_in_HSE06_MHz": [-0.25, 0.18, -0.09], "axis_of_b_in_HSE06": "0.17 0.30 0.94", "quadrupole_coupling_eQVzz/h_MHz": {"HSE06": -42.7, "DD-PBE0": -42.5, "r²SCAN": -42.6, "PBEsol": -42.2}, "η_in_HSE06": 0.9}, {"nucleus": "¹⁷O", "count": 1, "role": "the one with the most spin in HSE06", "place_Å": "-0.97 1.12 3.16", "neighbours": "2 Sn at 2.15 to 2.17 Å and 1 Zn at 2.32 Å", "spin_on_each_atom": {"HSE06": 0.932, "DD-PBE0": 0.93, "r²SCAN": 0.844, "PBEsol": 0.603}, "spin_in_its_sphere_in_HSE06": {"s": 0.013, "p": 0.734}, "isotropic_a_MHz": {"HSE06": -25.1, "DD-PBE0": -25.0, "r²SCAN": -49.5, "PBEsol": -10.9}, "core's_part_of_a_in_HSE06_MHz": 58.0, "axial_b_MHz": {"HSE06": -67.2, "DD-PBE0": -67.2, "r²SCAN": -61.8, "PBEsol": -42.2}, "principal_values_in_HSE06_MHz": [-160, 42.3, 41.9], "axis_of_b_in_HSE06": "0.70 0.71 0.01", "quadrupole_coupling_eQVzz/h_MHz": {"HSE06": -14.2, "DD-PBE0": -14.2, "r²SCAN": -12.4, "PBEsol": -6.15}, "η_in_HSE06": 0.35}, {"nucleus": "¹⁷O", "count": 1, "place_Å": "1.35 1.60 1.52", "from_the_nearest_atom_with_the_most_spin_Å": 2.88, "neighbours": "2 Sn at 2.20 to 2.21 Å and 1 Zn at 2.22 Å", "spin_on_each_atom": {"HSE06": 0.931, "DD-PBE0": 0.93, "r²SCAN": 0.822, "PBEsol": 0.562}, "spin_in_its_sphere_in_HSE06": {"s": 0.013, "p": 0.736}, "isotropic_a_MHz": {"HSE06": -25.3, "DD-PBE0": -25.1, "r²SCAN": -48.3, "PBEsol": -10.3}, "core's_part_of_a_in_HSE06_MHz": 58.4, "axial_b_MHz": {"HSE06": -66.7, "DD-PBE0": -66.7, "r²SCAN": -59.4, "PBEsol": -37.0}, "principal_values_in_HSE06_MHz": [-159, 42.3, 40.5], "axis_of_b_in_HSE06": "-0.69 0.72 -0.03", "quadrupole_coupling_eQVzz/h_MHz": {"HSE06": -13.7, "DD-PBE0": -13.7, "r²SCAN": -11.5, "PBEsol": -4.36}, "η_in_HSE06": 0.05}, {"nucleus": "¹¹⁹Sn", "count": 2, "place_Å": "0.05 0.11 4.78", "from_the_nearest_atom_with_the_most_spin_Å": 2.17, "neighbours": "6 O at 2.01 to 2.17 Å", "spin_on_each_atom": {"HSE06": -0.006, "DD-PBE0": -0.006, "r²SCAN": -0.007, "PBEsol": -0.006}, "spin_in_its_sphere_in_HSE06": {"s": -0.004, "p": -0.007, "d": -0.002, "f": 0.001}, "isotropic_a_MHz": {"HSE06": 69.1, "DD-PBE0": 68.9, "r²SCAN": 77.8, "PBEsol": 94.8}, "axial_b_MHz": {"HSE06": 2.93, "DD-PBE0": 2.89, "r²SCAN": 2.92, "PBEsol": 2.17}, "principal_values_in_HSE06_MHz": [74.9, 67.3, 65.0], "axis_of_b_in_HSE06": "0.58 -0.55 0.60"}, {"nucleus": "¹¹⁹Sn", "count": 1, "place_Å": "2.39 2.62 -0.12", "from_the_nearest_atom_with_the_most_spin_Å": 4.93, "neighbours": "6 O at 2.02 to 2.20 Å", "spin_on_each_atom": {"HSE06": -0.007, "DD-PBE0": -0.006, "r²SCAN": -0.007, "PBEsol": -0.006}, "spin_in_its_sphere_in_HSE06": {"s": -0.003, "p": -0.007, "d": -0.002, "f": 0.001}, "isotropic_a_MHz": {"HSE06": 68.0, "DD-PBE0": 67.8, "r²SCAN": 77.5, "PBEsol": 96.4}, "axial_b_MHz": {"HSE06": 3.04, "DD-PBE0": 3.01, "r²SCAN": 2.87, "PBEsol": 1.71}, "principal_values_in_HSE06_MHz": [74.0, 66.3, 63.5], "axis_of_b_in_HSE06": "-0.55 -0.53 0.65"}, {"nucleus": "¹¹⁹Sn", "count": 1, "place_Å": "2.40 2.61 3.18", "from_the_nearest_atom_with_the_most_spin_Å": 3.69, "neighbours": "6 O at 2.02 to 2.21 Å", "spin_on_each_atom": {"HSE06": -0.007, "DD-PBE0": -0.007, "r²SCAN": -0.008, "PBEsol": -0.006}, "spin_in_its_sphere_in_HSE06": {"s": -0.003, "p": -0.006, "d": -0.003, "f": 0.001}, "isotropic_a_MHz": {"HSE06": 59.3, "DD-PBE0": 59.3, "r²SCAN": 64.2, "PBEsol": 84.1}, "axial_b_MHz": {"HSE06": 3.08, "DD-PBE0": 3.05, "r²SCAN": 3.08, "PBEsol": 2.3}, "principal_values_in_HSE06_MHz": [65.5, 57.6, 54.9], "axis_of_b_in_HSE06": "0.49 0.55 0.68"}, {"nucleus": "¹¹⁹Sn", "count": 1, "place_Å": "2.36 -2.19 3.14", "from_the_nearest_atom_with_the_most_spin_Å": 4.7, "neighbours": "6 O at 2.03 to 2.08 Å", "spin_on_each_atom": {"HSE06": -0.001, "DD-PBE0": -0.001, "r²SCAN": -0.001, "PBEsol": -0.001}, "isotropic_a_MHz": {"HSE06": 11.3, "DD-PBE0": 11.2, "r²SCAN": 21.9, "PBEsol": 27.8}, "axial_b_MHz": {"HSE06": 0.19, "DD-PBE0": 0.19, "r²SCAN": 0.17, "PBEsol": -0.13}, "principal_values_in_HSE06_MHz": [11.7, 11.2, 10.9], "axis_of_b_in_HSE06": "0.85 -0.47 -0.24"}], "agreement_between_methods": {"about": "Each is against HSE06. The overlap is 1 − Σ|s − s′|/Σ(|s| + |s′|) over all atoms, and is 1 where their spins are the same. The counts and the mean are over the shells above that have a principal value of 5 MHz or more in HSE06, and the mean is of the changes' sizes, in the principal value whose axis lies nearest to that of HSE06's largest. DD-PBE0 has nearly HSE06's share of exact exchange in this host, so their agreement is little test.", "DD-PBE0": {"overlap_of_the_atoms'_spins": 1.0, "shells_with_the_same_sign_of_a": "7 of 7", "same_strongest_shell": true, "mean_change_in_the_largest_principal_value_percent": 0}, "r²SCAN": {"overlap_of_the_atoms'_spins": 0.9, "shells_with_the_same_sign_of_a": "7 of 7", "same_strongest_shell": true, "mean_change_in_the_largest_principal_value_percent": 25}, "PBEsol": {"overlap_of_the_atoms'_spins": 0.66, "shells_with_the_same_sign_of_a": "7 of 7", "same_strongest_shell": false, "mean_change_in_the_largest_principal_value_percent": 53}}, "host_crystal": {"space_group": "P4_2/mnm", "primitive_cell_Å": ["0.0000 0.0000 3.2007", "4.7596 0.0000 0.0000", "0.0000 4.7596 0.0000"], "supercell_matrix": [[-2, 2, -1], [2, -1, -2], [-2, -2, 1]], "nearest_image_Å": 12.4}, "run_times": ["a rough start in PBEsol or PBEsol+U, an HSE06 relaxation, and the couplings in HSE06 and then in the three other methods, in VASP (120 atoms): 7,219 s on 16 vCPUs (Intel Xeon)."]}